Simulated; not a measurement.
{"formula": "ZrCu2Zn20", "space_group": "Fd-3m", "property": "core-level shift in X-ray photoemission", "of": {"line": "Zn 2p", "reference": "zinc, in space group 194"}, "method": {"name": "r²SCAN without spin–orbit coupling, with a core electron lifted to the Fermi level on one atom in a supercell of 46 atoms, and the valence electrons relaxed (ΔSCF). Our own script subtracts the reference crystal's result", "program": "VASP 6.6.1", "known_error": "In our tests on 43 lines of metals it missed the measured shifts by 0.3 eV on average, and Pd's and Pt's in intermetallics were about 0.6 too high."}, "notes": ["The sites of Zn are numbered as the structure lists them, and a value without a site is the mean over its atoms.", "A positive shift is a higher binding energy than the reference's. The initial-state part is from the level's depth in the ground state, and the screening part is positive where the hole is screened less well than in the reference. Satellites, vibrations and surfaces are left out.", "The level's depth is from the crystal's own cell, and the screening part from two runs of the supercell with the same settings, with the hole and without. There the hole's atom is a species of its own, and the others may have softer PAW files.", "The reference was calculated at its measured structure."], "values": {"binding_energy_from_the_fermi_level_eV": 1021.78, "binding_energy_shift_eV": -0.02, "initial_state_part_eV": -0.01, "screening_part_eV": -0.01, "binding_energy_from_the_fermi_level_by_site_eV": {"Zn1": 1021.47, "Zn2": 1021.87, "Zn3": 1021.78}, "binding_energy_shift_by_site_eV": {"Zn1": -0.33, "Zn2": 0.07, "Zn3": -0.02}, "initial_state_part_by_site_eV": {"Zn1": -0.45, "Zn2": 0.14, "Zn3": -0.01}, "screening_part_by_site_eV": {"Zn1": 0.12, "Zn2": -0.07, "Zn3": -0.01}, "counted_from": "the Fermi level", "reference_counted_from": "the Fermi level"}, "structure": {"origin_choice": 2, "cell": {"a": 13.791}, "sites": [["Zr", "8a", 0.125, 0.125, 0.125], ["Cu", "16d", 0.5, 0.5, 0.5], ["Zn", "16c", 0, 0, 0], ["Zn", "48f", 0.4874, 0.125, 0.125], ["Zn", "96g", 0.0607, 0.0607, 0.3216]], "relaxed_in": "r²SCAN", "starting_structure": "a calculated one from the Materials Project"}, "ground_state": {"method": "r²SCAN", "program": "our DFT code", "energy_above_hull_meV_per_atom": 0, "magnetic_order": "none"}, "run_times": {"this_property": ["VASP, r²SCAN ground state with its core levels, 2 runs: 24 s (2 atoms, 8,750 k-points) and 15 min (46 atoms, 5×5×5 k-mesh) on 16 vCPUs (AMD EPYC).", "VASP, r²SCAN ΔSCF core-level binding energy from a ground state and a core-hole run, 4 runs (4×4×4 k-mesh): from 4.3 min (36 atoms) to 25 min (46 atoms) on 16 vCPUs, summing to 65 min.", "Together these used 21 vCPU-hours.", "Its runs, timed or not, include those on its reference."]}}